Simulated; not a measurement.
{"property": "migration barrier of a dopant or an impurity", "host": "In2O3", "host_structure": "bixbyite", "guest": "Li", "defect": "interstitial Li", "charge": 1, "unpaired_electrons": 0, "choice_of_charge": "Only this charge was tried. It needn't be the stable one at a given Fermi level.", "definition": "The highest point of the lowest path that was found on which the guest can travel without end in at least one direction, counted from the defect's lowest form (a form is a relaxed local minimum), at a fixed charge and spin. As for diffusion in equilibrium, the path needn't pass through that form, though a guest that starts there has to get out of it first. The guest may take a host atom's site while that atom stays beside it (within 3.3 Å for the lowest form, unless the path has a lower one, and about 4.7 Å on the way, or 0.3 Å more in the larger cell). It leaves out the energy to form the defect, and any trapping at others.", "method": "Plane-wave PAW DFT in our DFT code, on the host's r²SCAN lattice, with the supercell fixed and all atoms free. Forms were relaxed from many starts and joined by climbing-image elastic bands, in r²SCAN at 420 eV, in 80 sites with one mean-value k-point. The search then went on from its low forms and hops in 320 sites with one mean-value k-point. In all it took 82 relaxations and 28 bands in r²SCAN. r²SCAN's barrier is from single points on the deciding structures, at 520 eV with 2×2×2 k-points. HSE06's adds to each of those the change from r²SCAN to HSE06 in the 80-site cell, where both relaxed the forms and the bands. HSE06 had no search of its own. The barrier has no spin polarisation. Single points at 420 eV, with the searches' k-points, then tested the lowest form and the highest saddle against r²SCAN's triplet and, if that lay under 2.5 eV above, against a start with opposite spins. Warnings about magnetism can come from those. A charged cell has a uniform background, and no correction, which would nearly cancel in a barrier. There is no zero-point, thermal, spin–orbit or added dispersion term.", "known_errors": "Against measured barriers of interstitials, r²SCAN missed 13 in covalent semiconductors, mostly silicon, by 0.11 eV on average (at worst 0.75 too low); 5 of H, Li and He in TiO₂, SnO₂ and In₂O₃ by 0.42 eV on average (at worst 1.15 too low); and 10 loosely measured ones, most in nitrides, by 0.43 eV on average (at worst 1.15 too low). HSE06 did about as well. None was of a halogen or in HfO₂, ZrO₂ or Al₂O₃, and a measured barrier can include trapping or be along a harder direction. The search can miss a lower form or path. A second one, with other random starts and twice the effort, moved 3 of 97 barriers by over 0.1 eV. VASP, on the same structures, came within 0.02 eV of 18 r²SCAN barriers of closed-shell defects in hosts with a gap, on average, and 0.11 at worst.", "migration_barrier_eV": {"r2SCAN": 0.44, "HSE06": 0.48}, "r2SCAN_barrier_is_for_travel": "in all three dimensions", "directions": {"about": "These are r²SCAN's as relaxed, and those by extent count from form A. Directions and planes are in the conventional cell, and stand for their equivalents, which together may span more dimensions than one path does. All but the lowest had a lighter search, and so are upper bounds.", "r2SCAN_barriers_by_extent_of_travel_eV": {"in all three dimensions": 0.44}}, "path": {"about": "Structures and energies here are r²SCAN's as relaxed, before the final single points, and energies count from form A. A letter stands for all of a form's copies by symmetry, and a hop may be taken either way. Up to five of the lowest forms are listed, with those on the path. Other atoms than those named may lie well off their sites.", "forms": {"A": {"r2SCAN_energy_eV": 0.0, "is": "Li between the sites. Nearest to the guest are 2 O at 1.81 Å and 2 O at 2.06 Å."}, "B": {"r2SCAN_energy_eV": 0.29, "is": "Li between the sites. Nearest to the guest are 6 O at 2.17 to 2.19 Å and at least 6 In at 2.65 to 2.68 Å."}, "C": {"r2SCAN_energy_eV": 0.34, "is": "Li between the sites. Nearest to the guest are 3 O at 2.10 Å, 3 O at 2.34 to 2.35 Å and 4 In at 2.45 to 2.58 Å."}}, "hops": [{"hop": 1, "between": ["A", "C"], "largest_moves": "Li by 2.0 Å", "r2SCAN_energies_along_it_eV": [0.0, 0.24, 0.44, 0.39, 0.34], "is_the_highest": true}], "a_sequence_of_hops_that_repeats": [1, 1], "at_the_highest_saddle": "Nearest to the guest are 3 O at 1.81 to 1.86 Å."}, "r2SCAN_as_relaxed_by_sites_in_the_supercell_eV": {"80": 0.46, "320": 0.44, "80, for the larger cell's form and saddle": 0.46}, "structures": {"about": "The cells are the host's r²SCAN ones. The atoms are those within 4.5 Å of the guest, in Å from it, as r²SCAN relaxed them. The saddle needn't lie beside the lowest form.", "space_group": "Ia-3 (206)", "conventional_cell_ang": [[10.157, 0.0, 0.0], [0.0, 10.157, 0.0], [0.0, 0.0, 10.157]], "supercell_ang": [[-10.157, 10.157, 10.157], [10.157, -10.157, 10.157], [10.157, 10.157, -10.157]], "lowest_form": ["Li 0.00 0.00 0.00", "O -0.95 -1.09 1.09", "O 0.95 -1.09 -1.09", "O -1.31 1.12 -1.13", "O 1.31 1.12 1.13", "In 0.00 2.54 0.00", "In -0.05 0.27 2.65", "In 0.06 0.27 -2.65", "O -1.36 1.67 1.57", "O 1.36 1.67 -1.57", "In -2.63 0.27 0.37", "In 2.64 0.27 -0.37", "In 0.00 -2.73 0.00", "O -3.66 -0.71 -1.20", "O 3.66 -0.71 1.19", "O 1.33 -1.17 3.51", "O -1.32 -1.17 -3.52", "O 1.34 -3.42 1.57", "O -1.34 -3.42 -1.58", "In -2.20 -2.31 2.54", "In 2.20 -2.31 -2.54", "O -1.46 -0.74 3.89", "O 1.46 -0.74 -3.89", "O -3.74 -1.18 1.58", "O 3.74 -1.18 -1.58", "O 0.99 3.98 1.14", "O -0.99 3.98 -1.14", "O -1.43 -3.87 1.20", "O 1.43 -3.87 -1.20", "In 2.20 2.78 2.54", "In -2.19 2.78 -2.54", "O 0.98 1.61 3.96", "O -0.98 1.61 -3.96", "In -2.87 -2.29 -2.54", "In 2.88 -2.29 2.54"], "highest_saddle": ["Li 0.00 0.00 0.00", "O -1.68 -0.52 -0.43", "O 0.22 -0.53 1.73", "O 0.60 1.69 -0.47", "In 1.95 0.93 1.14", "In -0.91 0.96 -2.06", "In -0.83 -2.21 0.77", "O 0.53 -0.55 -2.76", "O 2.88 -0.13 -0.46", "O 0.56 -2.81 -0.83", "In -0.75 3.02 0.71", "O -2.13 2.26 -0.88", "O 0.63 2.25 2.28", "In 2.11 -1.71 -1.83", "O -2.15 1.78 1.88", "In -0.74 0.82 3.24", "In -3.31 0.82 0.36", "O 2.99 -0.57 2.32", "In -2.96 -1.73 -1.82", "O 0.65 -3.31 1.93", "O -2.25 -0.17 -3.21", "In 1.44 -1.72 3.24", "O 0.22 2.22 -3.30", "O -2.22 -3.31 -0.47", "In 1.44 3.36 -1.83", "O -2.13 -2.88 2.33", "O 3.33 -2.90 -0.40", "In 1.78 0.81 -4.02"]}, "warnings_in_any_run_including_those_set_aside": {"cutoff_below_recommended": "The cutoff of 420 eV is below the recommended 500 eV.", "neb_end_point": "The last end point is at least 0.396 eV higher than another geometry on the same side of the energy maximum, so the barrier from this end point is underestimated.", "lost_moment": "An atom or the cell lost its initial magnetic moment."}, "run_times": ["a first look at one charge, with several r²SCAN relaxations side by side, in our DFT code (81 atoms): 102 s on 16 vCPUs (AMD EPYC).", "a stretch of the search, which is many r²SCAN relaxations and elastic bands, in our DFT code, 2 runs (81 atoms): 658 to 1,378 s each on 16 vCPUs (AMD EPYC).", "r²SCAN single point, in our DFT code, 2 runs (81 atoms): 16 to 17 s each on 16 vCPUs (AMD EPYC).", "a stretch of the search, which is many r²SCAN relaxations and elastic bands, in our DFT code (321 atoms): 1,523 s on 32 vCPUs (AMD EPYC).", "r²SCAN single point, at the higher cutoff and on the finer mesh, in our DFT code, 2 runs (321 atoms): 469 to 520 s each on 16 vCPUs (AMD EPYC).", "relaxations in r²SCAN and then in HSE06, in our DFT code (81 atoms): 79 s on 16 vCPUs (AMD EPYC).", "elastic bands in r²SCAN and then in HSE06, with their ends' relaxations, in our DFT code (81 atoms): 277 s on 16 vCPUs (AMD EPYC).", "HSE06 single point, in our DFT code (81 atoms): 50 s on 16 vCPUs (AMD EPYC).", "r²SCAN single points that test a closed shell against spin-polarised states, in our DFT code (321 atoms): 563 s on 32 vCPUs (AMD EPYC).", "r²SCAN single points that test a closed shell against spin-polarised states, in our DFT code, 2 runs (81 atoms): 40 to 48 s each on 16 vCPUs (AMD EPYC)."]}